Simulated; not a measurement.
{"formula": "CuAu6Sn", "space_group": "P4/mmm", "property": "plasma frequency and Fermi velocity", "method": {"name": "r²SCAN", "program": "The DFT code and BoltzTraP2 26.3.1", "known_error": "In our tests on 28 metals, its plasma frequencies missed the measured ones by 13% in the median and were mostly too high, most of all in the magnets Fe and FeSn, at 1.7 and 2.6 times the measured."}, "notes": ["BoltzTraP2 interpolated the bands from 918 irreducible k-points. The sums over the Fermi surface are at 300 K, without spin–orbit coupling. The plasma frequency is Drude's, unscreened. All electrons are taken to have one mean free path λ, which isn't calculated. Correlations that make electrons heavier are left out."], "values": {"plasma_frequency_eV": 6.92, "rms_fermi_velocity_1e5_m_per_s": 9.81, "resistivity_times_mean_free_path_1e-16_ohm_m2": 10.3, "lowest_plasma_frequency_eV": 6.92, "highest_plasma_frequency_eV": 6.93, "resistivity_times_mean_free_path_along_best_axis_1e-16_ohm_m2": 10.1, "resistivity_times_mean_free_path_along_worst_axis_1e-16_ohm_m2": 10.5}, "structure": {"cell": {"a": 4.168, "c": 8.084}, "sites": [["Cu", "1a", 0, 0, 0], ["Au", "1c", 0.5, 0.5, 0], ["Au", "1d", 0.5, 0.5, 0.5], ["Au", "4i", 0, 0.5, 0.2333], ["Sn", "1b", 0, 0, 0.5]], "relaxed_in": "r²SCAN", "starting_structure": "a calculated one from the Alexandria database"}, "ground_state": {"method": "r²SCAN", "program": "dft", "energy_above_hull_meV_per_atom": 67, "magnetic_order": "none"}, "notes_on_the_results": {"notes": ["The plasma frequency is 6.92 eV in the ab plane and 6.93 along c, with a root mean square of 6.92. On their own k-mesh, these sums have 0.33 states per eV and atom at the Fermi level.", "The resistivity times λ is 10.5 × 10⁻¹⁶ Ω m² in the ab plane and 10.1 along c, with a harmonic mean of 10.3."]}, "run_times": {"this_property": ["r²SCAN single point with band energies, 2 runs (8 atoms, 300 k-points): 23 s (bands at 65 k-points) and 33 s (bands at 147 k-points) on 4 vCPUs (Intel Xeon).", "r²SCAN single point with band energies, 5 runs (8 atoms, 300 k-points): from 10 s to 25 s (both of those: bands at 320 k-points) on 16 vCPUs, summing to 93 s.", "BoltzTraP2, band interpolation and Boltzmann transport, 4 runs (8 atoms, 4 bands): from 14 s (354 irreducible k-points) to 17 s (918 irreducible k-points) on 4 vCPUs (AMD EPYC), summing to 62 s.", "Together these used 33 vCPU-minutes."]}}